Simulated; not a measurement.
{"property": "migration barrier of a dopant or an impurity", "host": "NiSi2", "host_structure": "fluorite-type", "guest": "Ge", "defect": "Ge on a site of Ni, paired with a vacancy of Ni", "definition": "The highest point of the lowest path that was found on which the guest can travel without end in at least one direction, counted from the defect's lowest form (a form is a relaxed local minimum). As for diffusion in equilibrium, the path needn't pass through that form, though a guest that starts there has to get out of it first. In r²SCAN that form isn't the plain pair here, but the same atoms rearranged: Ge 0.3 Å from a site of Si, with a site of Ni empty 2.3 Å from its own, and a host atom on another element's site. Only paths on which the vacancy stays within 5.3 Å of the guest's site count, so the path has any way that the vacancy needs round the guest as well as their exchange. At most one host atom may be on a site of another element, and it has to stay near the guest. It leaves out the energy to form the vacancy.", "method": "Plane-wave PAW DFT in our DFT code, on the host's r²SCAN lattice, with the supercell fixed and all atoms free. Forms were relaxed from many starts and joined by climbing-image elastic bands, in r²SCAN at 420 eV, in 96 sites with 2×2×2 k-points. In all it took 46 relaxations and 43 bands in r²SCAN. r²SCAN's barrier is from single points on the deciding structures, at 520 eV with 4×4×4 k-points. It has no spin polarisation. There is no zero-point, thermal, spin–orbit or added dispersion term.", "known_errors": "r²SCAN missed 10 measured activation energies of solutes in Cu and Al by 0.23 eV on average (at worst 0.56 too low). No other host was checked. The search can miss a lower form or path. A second one, with other random starts and twice the effort, moved 3 of 97 barriers by over 0.1 eV. VASP, on the same structures, came within 0.02 eV of 18 r²SCAN barriers of closed-shell defects in hosts with a gap, on average, and 0.11 at worst.", "doubts": ["Some of these results are doubtful; see the notes after them."], "migration_barrier_eV": {"r2SCAN": 3.33}, "r2SCAN_barrier_is_for_travel": "in all three dimensions", "highest_hop_in_which_the_guest_moves": {"top_over_the_lowest_form_eV": {"r2SCAN": 0.85}, "top_over_its_own_lower_end_in_r2SCAN_as_relaxed_eV": 0.72}, "directions": {"about": "These are r²SCAN's as relaxed, and those by extent count from form A. Directions and planes are in the conventional cell, and stand for their equivalents, which together may span more dimensions than one path does. All but the lowest had a lighter search, and so are upper bounds.", "r2SCAN_barriers_by_extent_of_travel_eV": {"in all three dimensions": 3.33}, "r2SCAN_top_of_the_lowest_path_over_the_lowest_pair_with_no_antisite_eV": 2.6}, "path": {"about": "Structures and energies here are r²SCAN's as relaxed, before the final single points, and energies count from form A. A letter stands for all of a form's copies by symmetry, and a hop may be taken either way. Up to five of the lowest forms are listed, with those on the path. Other atoms than those named may lie well off their sites.", "forms": {"A": {"r2SCAN_energy_eV": 0.0, "is": "Ge 0.3 Å from a site of Si, with a site of Ni empty 2.3 Å from its own, and a host atom on another element's site. Nearest to the guest are 2 Ni at 2.47 Å and 7 Si at 2.52 to 2.95 Å."}, "B": {"r2SCAN_energy_eV": 0.57, "is": "Ge on a site of Ni, with a site of Si empty 2.3 Å from its own, and a host atom on another element's site. Nearest to the guest are 7 Si at 2.41 to 2.61 Å."}, "C": {"r2SCAN_energy_eV": 0.74, "is": "Ge on a site of Ni, with a site of Ni empty 3.8 Å from its own. Nearest to the guest are 8 Si at 2.48 to 2.59 Å."}, "D": {"r2SCAN_energy_eV": 1.4, "is": "Ge on a site of Ni, with a site of Si empty 4.5 Å from its own, and a host atom on another element's site. Nearest to the guest are 8 Si at 2.49 to 2.52 Å."}, "E": {"r2SCAN_energy_eV": 2.93, "is": "Ge on a site of Si, with a site of Ni empty 2.3 Å from its own, and a host atom on another element's site. Nearest to the guest are 2 Ni at 2.44 to 2.56 Å, 6 Si at 2.55 to 2.68 Å and 1 Si at 2.96 Å."}, "F": {"r2SCAN_energy_eV": 3.12, "is": "Ge on a site of Si, with a site of Ni empty 2.3 Å from its own, and a host atom on another element's site. Nearest to the guest are 1 Ni at 2.30 Å, 1 Si at 2.32 Å, 1 Ni at 2.51 Å, 3 Si at 2.52 to 2.56 Å and 1 Si at 2.88 Å."}}, "hops": [{"hop": 1, "between": ["A", "E"], "largest_moves": "Ni by 2.8 Å", "r2SCAN_energies_along_it_eV": [0.0, 0.2, 1.32, 2.84, 3.33, 3.16, 3.04, 2.93], "is_the_highest": true}, {"hop": 2, "between": ["A", "F"], "largest_moves": "Si by 2.3 Å and Ge by 0.5 Å", "r2SCAN_energies_along_it_eV": [0.0, 0.19, 1.09, 2.44, 3.15, 3.13, 3.12]}, {"hop": 3, "between": ["A", "B"], "largest_moves": "Ge by 1.8 Å", "r2SCAN_energies_along_it_eV": [0.0, 0.19, 0.55, 0.72, 0.65, 0.57]}, {"hop": 4, "between": ["B", "C"], "largest_moves": "Si by 1.9 Å", "r2SCAN_energies_along_it_eV": [0.57, 0.9, 1.27, 1.14, 0.85, 0.74]}], "a_sequence_of_hops_that_repeats": [1, 1, 2, 2, 3, 4, 4, 3], "at_the_highest_saddle": "Nearest to the guest are 2 Ni at 2.27 to 2.39 Å and 5 Si at 2.44 to 2.84 Å."}, "r2SCAN_as_relaxed_by_sites_in_the_supercell_eV": {"96": 3.33}, "structures": {"about": "The cells are the host's r²SCAN ones. The atoms are those within 4.5 Å of the guest, in Å from it, as r²SCAN relaxed them. The saddle needn't lie beside the lowest form.", "space_group": "Fm-3m (225)", "conventional_cell_ang": [[5.386, 0.0, 0.0], [0.0, 5.386, 0.0], [0.0, 0.0, 5.386]], "supercell_ang": [[0.0, 0.0, 10.772], [10.772, 0.0, 0.0], [0.0, 10.772, 0.0]], "lowest_form": ["Ge 0.00 0.00 0.00", "Ni -1.49 -1.56 -1.20", "Ni -1.49 1.20 1.56", "Si -0.08 -0.16 -2.51", "Si -0.08 2.51 0.16", "Si 1.26 -1.55 1.55", "Si 2.64 -0.07 0.07", "Si -2.80 -0.19 0.20", "Si -0.16 -2.94 0.14", "Si -0.16 -0.14 2.94", "Si -0.02 2.43 -2.43", "Si 2.56 -0.14 -2.45", "Si 2.56 2.45 0.14", "Si -2.80 -0.19 -2.51", "Si -2.80 2.51 0.19", "Si -0.10 -2.90 -2.50", "Si -0.10 2.50 2.90", "Si 2.67 -2.94 0.14", "Si 2.67 -0.14 2.94", "Si -2.80 -2.89 0.20", "Si -2.80 -0.20 2.89", "Si -0.14 -2.97 2.97", "Si 2.52 2.42 -2.42", "Ni -1.44 1.16 -3.84", "Ni -1.44 3.84 -1.16", "Ni 1.26 -1.53 -3.83", "Ni 1.26 3.83 1.53", "Ni 3.99 -1.54 -1.18", "Ni 3.99 1.18 1.54", "Ni -4.13 1.16 -1.16", "Si -2.78 2.50 -2.50"], "highest_saddle": ["Ge 0.00 0.00 0.00", "Ni 0.06 -1.74 -1.46", "Ni -1.63 1.04 1.41", "Si -0.19 2.44 0.06", "Si 2.55 -0.14 -0.03", "Si 1.28 -1.64 1.56", "Si -0.15 0.00 -2.72", "Si -0.26 -0.23 2.81", "Si -2.90 -0.34 0.01", "Si -0.26 -3.08 0.24", "Si 2.49 2.42 -0.01", "Si -0.15 2.36 -2.59", "Si 2.51 -0.24 -2.55", "Si -0.22 2.39 2.74", "Si -2.91 2.43 0.07", "Si -2.83 -0.31 -2.52", "Si 2.62 -0.19 2.88", "Si 2.58 -3.00 0.04", "Si -2.83 -2.89 0.06", "Si -2.91 -0.30 2.80", "Ni 1.15 3.74 1.41", "Si -0.24 -3.09 2.84", "Ni -1.51 3.74 -1.28", "Si 2.48 2.37 -2.51", "Ni 3.87 1.12 1.42", "Si -0.28 -3.24 -2.87", "Ni 1.14 -1.62 -3.89", "Ni 1.14 1.09 4.14", "Ni 3.94 -1.61 -1.24", "Si 2.50 2.43 2.79", "Ni -1.64 1.08 -4.02"]}, "notes_on_the_results": {"doubts": ["In r²SCAN the search met a form with two or more host atoms on other elements' sites, 3.1 eV under the path's top. It doesn't follow such forms, and a path through them could be lower."]}, "warnings_in_any_run_including_those_set_aside": {"cutoff_below_recommended": "The cutoff of 420 eV is below the recommended 500 eV.", "neb_end_point": "The last end point is at least 1.403 eV higher than another geometry on the same side of the energy maximum, so the barrier from this end point is underestimated."}, "run_times": ["a stretch of the search, which is many r²SCAN relaxations and elastic bands, in our DFT code, 4 runs (95 atoms): 2,185 to 6,394 s each on 16 vCPUs (AMD EPYC).", "r²SCAN single point, at the higher cutoff and on the finer mesh, in our DFT code, 4 runs (95 atoms): 183 to 226 s each on 16 vCPUs (AMD EPYC)."]}